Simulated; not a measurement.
{"formula": "Rb2YBiTe4", "space_group": "P2/m", "property": "spin–orbit splittings at the band edges", "method": {"name": "r²SCAN with spin–orbit coupling", "program": "dft", "known_error": "In our tests on 11 semiconductors with no atom heavier than tellurium, r²SCAN's split-off energies were typically 5% under the measured ones (in Carrier and Wei, arXiv:cond-mat/0403409), while its gaps are usually too narrow, and its spin splittings have had only one test against measurement (Sakano et al., arXiv:1205.3005)."}, "notes": ["The bands, and so the gap, were made self-consistent with spin–orbit coupling, with no atom moved.", "The crystal has an inversion, which with time reversal keeps every level twofold, so no band's spins are split.", "Coordinates of k are in the reciprocal axes of the conventional cell.", "The remaining notes are on the crystal's structure and ground state.", "Without spin–orbit coupling, the gap in r²SCAN+rVV10 of a compound of Pb, Bi or Po can be far wider than the real one, as it is in PbTe and Bi₂Te₃.", "With spin–orbit coupling a gap in r²SCAN+rVV10 is usually too narrow, so it needn't be nearer the real one than the gap without."], "caution": "Some of these results are doubtful; see the notes after them.", "structure": {"cell": {"a": 7.885, "b": 4.522, "c": 8.824, "beta": 107.09}, "sites": [["Rb", "1a", 0, 0, 0], ["Rb", "1e", 0.5, 0.5, 0], ["Y", "1f", 0, 0.5, 0.5], ["Bi", "1g", 0.5, 0, 0.5], ["Te", "2m", 0.2301, 0, 0.7021], ["Te", "2n", 0.2607, 0.5, 0.2959]], "relaxed_in": "r²SCAN+rVV10", "starting_structure": "a calculated one from the Alexandria database"}, "values": {"r²SCAN_gap_without_the_coupling_eV": 1.95, "r²SCAN_gap_with_the_coupling_eV": 1.26, "valence_top_at": "Γ", "conduction_bottom_at": "zone-boundary point k = (0.5, 0, 0)", "valence_spin_splitting_meV": 0, "valence_spin_splitting_coefficient_α_eV_Å": 0, "conduction_spin_splitting_meV": 0, "conduction_spin_splitting_coefficient_α_eV_Å": 0}, "ground_state": {"method": "r²SCAN+rVV10", "program": "dft", "energy_above_hull_meV_per_atom": 3, "magnetic_order": "none"}, "notes_on_the_results": {"notes": ["Without the coupling, the valence edge at Γ has three levels within 252 meV. With it, the second pair of levels there lies 181 meV lower than the first, and the third 529 meV lower. The closest fit to one threefold level has a split-off energy of 401 meV. That doesn't count as a value, since without the coupling another level lies only 231 meV beyond them, and may be among those pairs.", "Without the coupling, the conduction edge at the zone-boundary point k = (0, 0, 0.5) has three levels within 779 meV. With it, the second pair of levels there lies 1.11 eV higher than the first, and the third 1.33 eV higher. The closest fit to one threefold level has a split-off energy of 1.02 eV. That doesn't count as a value, since levels so far apart may be unrelated, and fit by chance."]}, "run_times": {"this_property": ["r²SCAN single point, 2 runs (8 atoms): 9 s (32 k-points) and 21 s (140 k-points) on 4 vCPUs (Intel Xeon).", "r²SCAN single point with band energies, 2 runs (8 atoms, 32 k-points): 21 s (bands at 88 k-points) and 23 s (bands at 37 k-points) on 4 vCPUs (Intel Xeon).", "r²SCAN+SOC single point with band energies (8 atoms, 32 k-points, with a search for the band edges over many further k-points): 13 s on 16 vCPUs (Intel Xeon).", "Together these used 8.4 vCPU-minutes."]}}